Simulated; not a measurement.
{"formula": "Pd3Zn", "space_group": "P6_3/mmc", "property": "electric field gradients and quadrupole couplings", "method": {"name": "r²SCAN", "program": "our DFT code", "known_error": "In our tests on 74 crystals, 83 quadrupole couplings of various elements lay typically 10% from the measured ones, and within 25% four times in five, though small ones can be far off."}, "notes": ["The gradients are for atoms at rest. Vzz is the tensor's principal value of largest size. A coupling is the size of eQVzz/h, for the isotope's tabulated quadrupole moment Q (Stone, IAEA, INDC(NDS)-0833, 2021).", "The gradient at Pd is what is left of large parts that cancel. In our repeats of gradients over 0.3 × 10²¹ V/m² that passed our other checks, our DFT code's and VASP's sizes differed by over a quarter at 3 of 36 sites of Pd and 12 of 55 of Pt."], "caution": "Some of these results are doubtful; see the notes after them.", "structure": {"cell": {"a": 5.488, "c": 4.466}, "sites": [["Pd", "6h", 0.8316, 0.6632, 0.25], ["Zn", "2c", "1/3", "2/3", 0.25]], "relaxed_in": "r²SCAN", "starting_structure": "a calculated one from the Materials Project"}, "values": {"sites": {"Pd": {"Vzz_1e21_V_per_m2": -0.86, "asymmetry": 0.39, "isotope": "105Pd", "quadrupole_coupling_size_MHz": 13.7, "highest_NQR_line_MHz": 3.98}, "Zn": {"Vzz_1e21_V_per_m2": 0.19, "asymmetry": 0.0, "Vzz_axis": "along c", "isotope": "67Zn", "quadrupole_coupling_size_MHz": 0.55, "highest_NQR_line_MHz": 0.165}}}, "ground_state": {"method": "r²SCAN", "program": "our DFT code", "energy_above_hull_meV_per_atom": 43, "magnetic_order": "none"}, "notes_on_the_results": {"notes": ["At Zn, a coarser mesh of k-points changes the gradient by 10%.", "At Pd, a coarser mesh of k-points may change the gradient by up to a quarter, or by 0.04 × 10²¹ V/m² where it is small.", "The remaining notes are on the crystal's structure and ground state.", "Another structure of this formula, one from the Materials Project in space group I4/mmm, lies 20 meV per atom below the crystal."]}, "run_times": {"this_property": ["Our DFT code, r²SCAN single point with electric field gradients (8 atoms, 4,050 k-points): 14 s on 16 vCPUs (Intel Xeon).", "Our DFT code, r²SCAN single point with electric field gradients (8 atoms, 2,016 k-points): 47 s on 4 vCPUs (Intel Xeon).", "Together these used 6.9 vCPU-minutes."]}}